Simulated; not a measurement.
{"formula": "HoH2", "space_group": "Fm-3m", "property": "orbital make-up of the electronic states", "method": {"name": "r²SCAN, with Löwdin's projections of the states", "program": "our DFT code", "known_error": "In our tests on 61 crystals, our DFT code and VASP agreed within 0.05 eV on a centre and 1 point on a share nine times in ten, but another choice of orbitals often changes a share by 10 to 60% of itself, and typically moves a centre by 0.1 eV, or by 0.3 for an early metal's d and 0.7 for a metal's p."}, "notes": ["Our DFT code projects the states on free atoms' orbitals, made orthogonal by Löwdin's method, and our own script averages over energy, so counts and shares are approximate.", "A shell's centre is the mean energy of the middle 80% of its filled states, over all its element's atoms, and its marks are the means around their 10% and 90% points. Its count includes its share of the bonds, so a formally empty shell has one too.", "Energies are from the Fermi level, and states are counted down to −12 eV, or −17 for Ho 5d. A shell may have gaps between its marks, so its centre is a mean and needn't be a level. Weight in a distant band can pull a mark far out, and the centre too.", "Densities of states are of both spins, and are converged to about 5%, except beside narrow peaks and in dips. Those at the Fermi level are averaged over about 0.1 eV, so beside a steep edge they take in its tail.", "The rest of the states lies in shells that aren't named, such as most elements' outer s, or in no orbital, as between the atoms. Most metals' empty p shells aren't projected on, so their neighbours' counts and shares take in part of that weight.", "The d shell of Ho is wide enough to take in part of the neighbours' states, so its weight in the filled states and at the Fermi level can be too high.", "The remaining notes are on the crystal's structure and ground state.", "Ho is calculated as trivalent, with its 4f electrons held in the core, so their moment and levels are left out. Its PAW file is pslibrary's, regenerated with an added f projector that was set by agreement with VASP."], "values": {"filled_shells": {"Ho 5d": {"electrons_per_atom": 2.1, "centre_eV": -3.26, "lower_mark_eV": -6.0, "upper_mark_eV": -0.4}, "H 1s": {"electrons_per_atom": 1.2, "centre_eV": -5.17, "lower_mark_eV": -6.9, "upper_mark_eV": -4.1}}, "states_at_the_fermi_level_per_eV_per_atom": 0.2, "mean_states_per_eV_per_atom_in_ranges_from_the_fermi_level": {"−1.5 to 0 eV": 0.2, "−0.3 to 0 eV": 0.21, "0 to 0.3 eV": 0.2, "0 to 1.5 eV": 0.17}, "shares_at_the_fermi_level_percent": {"Ho 5d": 92, "H 1s": 2, "the rest": 6}, "states_at_the_fermi_level_per_eV_per_atom_of_its_element": {"Ho 5d": 0.56, "H 1s": 0.005}}, "structure": {"cell": {"a": 5.139}, "sites": [["Ho", "4a", 0, 0, 0], ["H", "8c", 0.25, 0.25, 0.25]], "relaxed_in": "r²SCAN", "starting_structure": "a measured one from the Crystallography Open Database"}, "ground_state": {"method": "r²SCAN", "program": "our DFT code", "energy_above_hull_meV_per_atom": 0, "magnetic_order_without_4f_moments": "none"}, "notes_on_the_results": {"notes": ["Within 1.5 eV of the Fermi level the density of states, per eV and atom and averaged over about 0.1 eV, is highest (0.25) at the upper end of that range. Within 1.5 eV of the Fermi level it is lowest (0.097) at the lower end of that range."]}, "run_times": {"this_property": ["Our DFT code, r²SCAN single point with density of states (3 atoms, 12×12×12 k-mesh, 22×22×22 k-mesh for the density of states): 3 s on 4 vCPUs (AMD EPYC)."]}}